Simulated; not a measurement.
{"formula": "Ca3Pd4Ge2", "space_group": "C2/m", "property": "relaxed structure and formation energy", "method": {"name": "r²SCAN", "program": "dft", "known_error": "On alloys and other crystals with few anions or none in our tests, it missed measured formation enthalpies by 0.05 eV per atom and volumes by 1.5% on average. Its competing phases and elements may have used any of our builds. Put on one zero, their energies agreed within 0.13 meV per atom in nine of ten, but about one magnetic run in fifty ended in another state."}, "notes": ["A learned potential took the relaxation's first steps, and DFT finished it. No distortion of lower symmetry was looked for, except any that an order of spins or orbitals brings, so the crystal may be unstable against one.", "The hull is built from a list of measured and predicted phases of these elements, in the same method. Most of those were relaxed by a learned potential and then loosely by DFT, which in a few left the potential's cell as it was.", "In our tests the cohesive energies of 22 transition metals missed by 0.4 eV per atom on average, and a compound carries its elements' errors in proportion.", "The states at the Fermi level are averaged over about 0.1 eV.", "A label such as Ca1 counts that element's sites, in the structure's order.", "The formation energy is relative to fcc Ca, fcc Pd (ferromagnetic in r²SCAN, unlike the real metal; the moments lower that metal by about 10 meV per Pd atom) and diamond Ge.", "Our list of phases has no other structure of this formula, so none was compared."], "structure": {"cell": {"a": 10.334, "b": 4.33, "c": 8.522, "beta": 100.77}, "sites": [["Ca", "2a", 0, 0, 0], ["Ca", "4i", 0.3811, 0, 0.6143], ["Pd", "4i", 0.0947, 0, 0.6377], ["Pd", "4i", 0.277, 0, 0.9156], ["Ge", "4i", 0.314, 0, 0.2207]], "relaxed_in": "r²SCAN", "before_relaxation": {"source": "a calculated one from the Alexandria database", "space_group": "C2/m", "cell": {"a": 10.439, "b": 4.312, "c": 8.675, "beta": 99.93}, "sites": [["Ca", "2a", 0, 0, 0], ["Ca", "4i", 0.3802, 0, 0.6143], ["Pd", "4i", 0.0929, 0, 0.6354], ["Pd", "4i", 0.2764, 0, 0.9124], ["Ge", "4i", 0.3164, 0, 0.2169]]}}, "values": {"formation_energy_eV_per_atom": -0.75, "energy_above_hull_meV_per_atom": 70, "cohesive_energy_eV_per_atom": 4.13, "band_gap_eV": 0.0, "states_at_fermi_level_per_eV_per_atom": 0.37, "unenhanced_sommerfeld_coefficient_mJ_per_K2_per_mol_of_atoms": 0.87, "density_g_per_cm3": 6.13, "volume_Å3_per_atom": 20.81, "magnetic_order": "none", "dimensions_of_bonding": 3, "is_polar": false, "nearest_neighbours_Å": {"Pd–Ge": 2.55, "Ca–Pd": 2.96}, "neighbours": {"Ca1": "8 Pd (2 at 3.08, 4 at 3.15 and 2 at 3.41 Å) and 6 Ge (2 at 3.43 and 4 at 3.64 Å)", "Ca2": "6 Pd at 2.96 to 3.09 Å, 4 Ge (1 at 3.20, 1 at 3.30 and 2 at 3.43 Å) and 3 Ca (1 at 3.41 and 2 at 3.72 Å)", "Pd1": "2 Ge at 2.57 Å, 2 Pd at 2.74 and 2.76 Å and 6 Ca at 3.00 to 3.41 Å", "Pd2": "3 Ge (2 at 2.55 and 1 at 2.56 Å), 3 Pd (2 at 2.71 and 1 at 2.74 Å) and 4 Ca (1 at 2.96, 1 at 3.08 and 2 at 3.15 Å)", "Ge": "5 Pd (2 at 2.55, 1 at 2.56 and 2 at 2.57 Å) and 7 Ca at 3.20 to 3.64 Å [distorted icosahedron]"}, "lowest_mixture_of_other_formulas": [{"formula": "Ca2Pd3Ge", "space_group": "R-3m", "share_of_atoms": 0.444, "formation_energy_eV_per_atom": -0.805, "structure_is_from": "the Materials Project"}, {"formula": "Ca4Pd4Ge3", "space_group": "C2/c", "share_of_atoms": 0.407, "formation_energy_eV_per_atom": -0.847, "structure_is_by_analogy": true}, {"formula": "CaPd2Ge", "space_group": "Pnma", "share_of_atoms": 0.148, "formation_energy_eV_per_atom": -0.793, "structure_is_from": "Alexandria"}], "energy_above_that_mixture_meV_per_atom": 70}, "notes_on_the_results": {"notes": ["No lower state came from starting with parallel spins."]}, "run_times": {"relaxation_and_ground_state": ["The learned potential PET-MAD, first guess at the structure, which DFT may not use (9 atoms): 11 s on 4 vCPUs (AMD EPYC).", "r²SCAN single point, 2 runs (9 atoms): 13 s (192 k-points, light settings) and 14 s (60 k-points, spin-polarised) on 4 vCPUs.", "r²SCAN single point, 3 runs (9 atoms): from 9 s (192 k-points, spin-polarised, light settings) to 12 s (480 k-points) on 16 vCPUs (AMD EPYC), summing to 32 s.", "r²SCAN relaxation (9 atoms, 200 k-points, 6 steps): 12 s on 16 vCPUs (AMD EPYC).", "r²SCAN single point with band energies (9 atoms, 240 k-points, bands at 368 k-points): 20 s on 16 vCPUs (AMD EPYC).", "Together these used 20 vCPU-minutes."]}}